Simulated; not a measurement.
{"formula": "La3AgAu", "space_group": "Cmcm", "property": "magnetic ground state among collinear orders", "method": {"name": "r²SCAN", "program": "dft", "known_error": "On metals with no moment on V to Ni or in an f shell in our tests, it told rightly whether a magnet has a net moment or is an antiferromagnet in 4 of 7, gave moments to 7 of 18 that have no magnetic order, and made weak magnets' moments several times too large. Its competing phases and elements may have used any of our builds. Put on one zero, their energies agreed within 0.13 meV per atom in nine of ten, but about one magnetic run in fifty ended in another state."}, "notes": ["The moments are spins alone, and a site's is that within a sphere whose radius is about 0.4 of its atom's shortest bond.", "A label such as La1 counts that element's sites, in the structure's order.", "The values with spin–orbit coupling rest on a further run, with no atom moved and the spins started along c. All the others leave it out.", "r²SCAN can give a metal moments that are too large, or that the real one lacks, and can choose the wrong order."], "caution": "Some of these results are doubtful; see the notes after them.", "structure": {"cell": {"a": 5.4, "b": 20.344, "c": 5.405}, "sites": [["La", "4c", 0, 0.0679, 0.25], ["La", "4c", 0, 0.2494, 0.25], ["La", "4c", 0, 0.4314, 0.25], ["Ag", "4c", 0, 0.8447, 0.25], ["Au", "4c", 0, 0.6564, 0.25]], "relaxed_in": "r²SCAN", "starting_structure": "a calculated one from the Alexandria database"}, "values": {"magnetic_order": "antiferromagnetic", "kind_of_order_is_decided_in_this_method": true, "net_moment_μB_per_formula_unit": 0.0, "site_moments_μB": {"La1": [0.23, -0.23], "La3": [0.24, -0.24]}, "with_spin_orbit": {"sizes_of_spin_moments_μB": {"La": {"from": 0.0, "to": 0.24}}}, "without_it_on_the_same_k_points": {"sizes_of_spin_moments_μB": {"La": {"from": 0.0, "to": 0.23}}}, "list_of_orders": [{"order": "the ground state's order (spins opposed in none of the La1–La1 pairs at 5.40 Å, none of the La3–La3 pairs at 5.40 Å and all of the La1–La3 pairs at 7.39 Å)", "energy_meV_per_magnetic_atom": -8.4}, {"order": "parallel spins", "energy_meV_per_magnetic_atom": 0}, {"order": "spins opposed in half of the La3–La3 pairs at 5.40 Å (0.2 μB on only half of the La)", "energy_meV_per_magnetic_atom": 3.9}]}, "ground_state": {"method": "r²SCAN", "program": "dft", "energy_above_hull_meV_per_atom": 41}, "notes_on_the_results": {"notes": ["By their coarse meshes of k-points, the list's energies can be several meV off.", "Spins are parallel out to 6.65 Å, and opposed in all of the La1–La3 pairs at 7.39 Å and in none of the La1–La1 pairs at 7.64 Å. The spins form (010) layers 2.8 to 7.4 Å apart, two up and two down.", "This is the lowest state found from 21 collinear starts. The list's distances and energies, per magnetic atom, are from rougher runs with fewer k-points, on the structure relaxed from parallel spins. With the full k-points, and relaxed only where that promised a gain, this state lies 9.2 meV per magnetic atom below parallel spins. Relaxing this order promised next to no gain, so its structure is the one to which the parallel start relaxed. The list leaves out further states, from +4.3 up. The atoms that count as magnetic here are 2/3 of the La."]}}